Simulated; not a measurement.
{"formula": "TiZnGaAl", "space_group": "Pmmm", "property": "phonon-limited electrical resistivity", "method": {"name": "Harmonic phonons and their coupling to the electrons by linear response in r²SCAN, without spin–orbit coupling, and then the Boltzmann equation, whose result our own script scales to the converged plasma energy", "program": "dft", "known_error": "In our tests it gave 0.35 to 1.6 times the measured resistivities of 37 compounds, and typically 0.85 times."}, "notes": ["Ga and Al are ordered here on sites with like surroundings, over which a real sample may mix them at random. The resistivity is the ordered model's. Scattering by disorder is left out, and can far outweigh the phonons', so the disordered alloy's may be many times higher.", "The mesh of phonons stands for a supercell 12 Å wide. The electrons' smearing of 0.4 eV, with which the phonons were calculated, can hide a weak charge-density wave. For the sums over the Fermi surface, the phonons and their coupling were interpolated onto a much denser mesh.", "The resistivity that is given without an axis is the inverse of the conductivity's mean over directions, the mean free path is a mean too, and the plasma energy a root mean square.", "In our tests on 20 superconductors, λ in r²SCAN was typically 1.5 times the value inferred from experiment."], "caution": "Some of these results are doubtful; see the notes after them.", "structure": {"cell": {"a": 3.865, "b": 3.907, "c": 3.944}, "sites": [["Ti", "1a", 0, 0, 0], ["Zn", "1g", 0, 0.5, 0.5], ["Ga", "1f", 0.5, 0.5, 0], ["Al", "1d", 0.5, 0, 0.5]], "relaxed_in": "r²SCAN", "starting_structure": "a calculated one from the Alexandria database"}, "values": {"resistivity_300K_microohm_cm": 7.1, "resistivity_by_axis_300K_microohm_cm": {"a": 6.7, "b": 7.6, "c": 7.2}, "resistivity_rise_300K_percent_per_K": 0.4, "resistivity_77K_microohm_cm": 0.68, "resistivity_of_8nm_wire_along_best_of_three_axes_300K_microohm_cm": 25, "current_weighted_mean_free_path_300K_nm": 21, "drude_lifetime_300K_fs": 25, "electronic_thermal_conductivity_by_wiedemann_franz_300K_W_per_m_K": 100, "plasma_energy_eV": 5.2, "plasma_energy_by_axis_eV": {"a": 5.4, "b": 5.1, "c": 5.1}, "root_mean_square_fermi_speed_1e6_m_per_s": 0.74, "states_of_both_spins_at_fermi_level_per_eV_per_atom": 0.28, "electron_phonon_coupling_lambda": 0.16, "transport_electron_phonon_coupling": 0.19, "phonon_energy_below_which_half_of_the_transport_coupling_lies_meV": 28, "phonon_energy_below_which_half_of_the_resistivity_at_77K_lies_meV": 20}, "ground_state": {"method": "r²SCAN", "program": "dft", "energy_above_hull_meV_per_atom": 0, "magnetic_order": "none"}, "notes_on_the_results": {"notes": ["In μΩ cm, the resistivity is 1207 times the transport coupling, λ_tr, over the square of the plasma energy in eV, times 0.91 for how fully 300 K excites the phonons, and times 0.93 for the rest: the current favours the states that scatter least, and the bands change within kT of the Fermi level. The rise with temperature and the value at 77 K are by Ziman's formula, which at 77 K lay 10 to 80% above the full Boltzmann equation in our tests.", "The wire is a square one along a, the best of three directions at right angles, whose walls scatter every electron diffusely. Wires in other directions may differ: in our two tests on cubic metals, they gave up to 7% more in NiAl, and about twice as much in ReO₃.", "The mean free path isn't scaled to the converged plasma energy, and its convergence with the mesh for the Fermi surface wasn't checked. With an eighth of the points on the mesh for the Fermi surface, the resistivity comes out within 1%, and the wire's differs by under 1%. The full mesh's density of states is within 3% of the converged one. The phonons' own mesh wasn't refined. The phonons were calculated directly at none of the wavevectors that would double the primitive cell, so an instability there could be missed."]}, "run_times": {"this_property": ["r²SCAN single point (4 atoms, 150 k-points): 5 s on 4 vCPUs (Intel Xeon).", "r²SCAN relaxation (4 atoms, 640 k-points, 4 steps): 22 s on 4 vCPUs (Intel Xeon).", "r²SCAN relaxation (4 atoms, 3,456 k-points, 4 steps): 21 s on 16 vCPUs (Intel Xeon).", "r²SCAN DFPT electron–phonon coupling with its ground state, Boltzmann resistivity and Eliashberg equations (4 atoms, 9×9×9 k-mesh, 3×3×3 q-mesh, 22×22×22 fine k- and q-mesh): 6.2 min on 60 vCPUs (Intel Xeon).", "Together these used 6.4 vCPU-hours."]}}